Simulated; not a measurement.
{"formula": "C9H10AgNO3", "space_group": "P2_1", "property": "surface energy and band edges", "of": {"face": "(0 0 1)", "termination": "H, with H at 0.16 Å and C at 0.62 Å beneath it as cut"}, "method": {"name": "r²SCAN+rVV10 on a slab, with HSE06 for the band edges that are marked so", "program": "dft", "known_error": "In our tests on ten faces, ionisation energies were on average 0.4 eV off in HSE06 and 0.8 in r²SCAN, and up to 1.1 and 1.7 too low (MgO), and seven faces' affinities 0.3 and 0.4 eV off on average, and up to 0.9 and 1.2; the surface energy is untested."}, "notes": ["Layers, chains or molecules can stay where the learned potential left them, with forces under the limit, so the outer atoms' moves are unsure.", "The cut breaks no bond between nearest neighbours.", "The slab is bare and stoichiometric. A learned potential (PET-OMat) chose its cut and starting positions, from which r²SCAN+rVV10 relaxed it, with its middle held. A reconstruction may have been missed.", "The remaining notes are on the crystal's structure and ground state.", "r²SCAN+rVV10 puts Cu's and Ag's filled d levels too high, so such a compound's gap is typically 0.6 to 1.1 eV too narrow, and can close."], "structure": {"cell": {"a": 7.269, "b": 7.122, "c": 8.883, "beta": 100.73}, "sites": [["Ag", "2a", 0.0484, 0.0006, 0.1224], ["C", "2a", 0.0482, 0.8106, 0.4047], ["C", "2a", 0.0808, 0.4837, 0.2415], ["C", "2a", 0.0921, 0.0711, 0.7686], ["C", "2a", 0.1122, 0.2359, 0.6883], ["C", "2a", 0.2219, 0.7235, 0.4176], ["C", "2a", 0.2392, 0.5596, 0.335], ["C", "2a", 0.3004, 0.3284, 0.7041], ["C", "2a", 0.3576, 0.4417, 0.8531], ["C", "2a", 0.4419, 0.0088, 0.1398], ["O", "2a", 0.3151, 0.8871, 0.0954], ["O", "2a", 0.41, 0.4791, 0.3503], ["O", "2a", 0.4108, 0.1722, 0.1786], ["N", "2a", 0.2272, 0.5984, 0.8589], ["H", "2a", 0.0367, 0.9379, 0.4696], ["H", "2a", 0.0948, 0.3544, 0.1793], ["H", "2a", 0.2146, 0.01, 0.8406], ["H", "2a", 0.2233, 0.6793, 0.7637], ["H", "2a", 0.2772, 0.6843, 0.95], ["H", "2a", 0.303, 0.4231, 0.6077], ["H", "2a", 0.3456, 0.7841, 0.4882], ["H", "2a", 0.3552, 0.3509, 0.952], ["H", "2a", 0.4077, 0.2218, 0.7016], ["H", "2a", 0.4047, 0.3649, 0.2876]], "relaxed_in": "r²SCAN+rVV10", "starting_structure": "a measured one from the Crystallography Open Database", "slab": {"atoms": 144, "thickness_A": 26.2, "surface_cell": {"a": 7.12, "b": 7.27, "gamma": 90.0}}}, "values": {"surface_energy_J_per_m2": 0.12, "ionisation_energy_eV": 5.3, "electron_affinity_eV": 1.89, "ionisation_energy_hse06_eV": 5.89, "electron_affinity_hse06_eV": 1.5, "gap_at_face_eV": 3.41, "tensile_surface_stress_averaged_over_directions_N_per_m": 0.1, "outer_atoms_move_out_from_slab_middle_A": {"H": 0.15}}, "ground_state": {"method": "r²SCAN+rVV10", "program": "dft", "energy_above_hull_meV_per_atom": 184, "magnetic_order": "none"}, "notes_on_the_results": {"notes": ["Another cut of this face gives 0.21 J/m²."]}, "run_times": {"this_property": ["The learned potential PET-OMat, first guess at the structure, which DFT may not use (48 atoms): 17 s on 4 vCPUs (Intel Xeon).", "The learned potential PET-OMat, screening and relaxations of candidate slabs, 7 runs: from 10 s (at most 128 atoms) to 11 min (at most 200 atoms, 8 faces) on 16 vCPUs, summing to 31 min.", "r²SCAN+rVV10 relaxation in a fixed cell, 4 runs (9 k-points, cell with vacuum): from 55 s (144 atoms, 8 steps) to 1.9 min (144 atoms, 20 steps) on 16 vCPUs (AMD EPYC), summing to 5.5 min.", "r²SCAN+rVV10 single point, 13 runs: from 7 s (48 atoms, 3×3×3 k-mesh) to 1.7 min (240 atoms, 6 k-points, cell with vacuum) on 16 vCPUs (AMD EPYC), summing to 5.6 min.", "r²SCAN+rVV10 single point with band energies, 3 runs: from 8 s (48 atoms, 18 k-points, bands at 1 k-point) to 52 s (144 atoms, 9 k-points, bands at 16 k-points, cell with vacuum) on 16 vCPUs (AMD EPYC), summing to 1.8 min.", "HSE06 single point with band energies (48 atoms, 18 k-points, bands at 1 k-point): 49 s on 16 vCPUs (AMD EPYC).", "HSE06 single point, 2 runs (96 atoms, 4 k-points, cell with vacuum): 39 to 47 s each on 16 vCPUs (AMD EPYC).", "Together these used 12 vCPU-hours.", "These runs were for 5 cuts of its faces together."]}}